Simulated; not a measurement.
{"subject": "a clean grain boundary", "material": "Zr (hcp)", "boundary": "(11-28)[1-100] symmetric tilt boundary", "method": "Plane-wave PAW DFT in our DFT code, at 0 K, without vibrations or spin–orbit coupling. The cell is a periodic bicrystal of 84 atoms, with two equivalent boundaries about 13 Å apart. r²SCAN relaxed its atoms (to 0.01 eV/Å, from a shaken start in place of the program's test for saddles) and its third vector, with the other two held at r²SCAN's bulk lattice. The boundary's energy is the bicrystal's excess over the perfect crystal, on the same k-points in the plane. The work of separation is the energy to part one boundary into two faces in the same repeat, so it has no plastic work and no larger reconstruction. The faces are as the cut leaves them, and may keep part of the boundary. r²SCAN relaxed the faces on a coarser mesh, and their energy is on the bicrystal's. The values in PBEsol and RPBE are single points on r²SCAN's structures, scaled evenly to each method's own bulk volume. The bicrystal's mesh has 48 k-points, a Gaussian smearing of 0.15 eV is extrapolated to none, and the smooth cutoff's middle is 450 eV in r²SCAN, 450 eV in PBEsol and 450 eV in RPBE. The search for lower electronic states was on for these energies.", "search": "Potentials only proposed the structures. 3,366 trials, many with annealing, varied the grains' slide and the boundary's number of atoms, in repeats of up to 2 coincidence cells. Most ran on the learned potential NEP89, and the learned potential PET-MAD ranked the best. The first two searches, which were independent, ended on the same energy. r²SCAN relaxed 4 candidates, and this is the lowest that ended soundly, or the simplest within 0.003 J/m² plus 0.7% of it. The cut is the weakest that the potential found among 79 flat and wavy ones, with the two weakest compared in r²SCAN.", "lab_check": "This sort missed its lab check, of clean boundaries in metals. The median of three of our higher-energy boundaries stood for a polycrystal. The energies were measured hot, and ours are at 0 K. Works of separation are unchecked.", "our_tests": "These are of samples from all our crystals. Of 62 boundaries searched again, about three times as long and from other seeds, 4 fell by 3 to 5% in energy and no other by over 1%. In 30, grains 1.7 times as thick changed the energy by 1.3% on average (at most 6.5%), and the excess volume by 0.03 Å (10% of its mean). Relaxing 13 again, with no symmetry and the program's own tolerances and test for saddles, left 12 within 0.5%, while one grain of the other transformed. On six, VASP's r²SCAN was within 3% of our DFT code's in the work of separation, and in the energy within 4%, or 0.003 J/m² for a twin of 0.02.", "doubts": ["In our r²SCAN single points the ω phase lies about 15 meV an atom below hcp, so an ω-like core would be favoured.", "Some of these results are doubtful; see the notes after them."], "geometry": {"relation": "The upper grain is the lower one turned by 180° about the boundary's normal.", "disorientation_deg": 44, "lower_grain's_directions": {"x": "[1-100]", "y": "[44-8-3]"}, "r²SCAN_lattice_constants_A": [3.245, 3.245, 5.154], "in_series": ["symmetric tilt about [1-100], at 44° (the tilt angle, which is 0° on (0001))"]}, "boundary_energy_J_m2": {"r²SCAN": 0.631, "PBEsol": 0.614, "RPBE": 0.628}, "work_of_separation_J_m2": {"r²SCAN": 3.17, "PBEsol": 3.28, "RPBE": 2.67}, "agreement": "The methods agree on the sign of the boundary's energy, and span 3% of r²SCAN's value. The methods agree on the sign of the work of separation, and span 19% of r²SCAN's value.", "r²SCAN_plain_faces": {"about": "r²SCAN relaxed the perfect crystal's slab, 14 Å thick or more and in its smallest repeat, at the flat cut on this plane that the potential found weakest. Where the grains' planes differ, it's the mean of their two slabs. The work to those faces is the work of that cleaving less the boundary's energy.", "work_of_cleaving_the_perfect_crystal_J_m2": 3.79, "work_of_separation_to_those_faces_J_m2": 3.16}, "r²SCAN_form": {"about": "A bond joins atoms within 3.9 Å. An atom is disturbed if its nearest shells, of twelve or more atoms, lie, as a root mean square, over a tenth of the shortest bond from their places in either grain. A hole's radius is the distance from its middle to the nearest nucleus. Counts are for one boundary.", "excess_volume_A3_per_A2": -0.02, "repeat_in_coincidence_cells": 1, "repeat's_area_A2": 78.5, "the_boundary's_plane_is": "a mirror", "disturbed_atoms_per_nm2": 38.2, "net_bonds_missing_per_nm2": -2.5, "bonds_cut_in_separation_per_nm2": 43.3, "shortest_distances_A": {"bicrystal": {"Zr–Zr": 2.86}, "bulk": {"Zr–Zr": 3.19}}, "roomiest_hole's_radius_A": {"bicrystal": 2.26, "bulk": 2.27}}, "r²SCAN_sites": {"about": "The 10 most disturbed of the boundary's unlike sites, and then the bulk's.", "columns": ["element", "height_over_the_boundary_A", "in_each_repeat", "bonds", "shortest_bond_A", "mean_bond_A", "voronoi_volume_A3"], "rows": [["Zr", 0.0, 2, 11, 2.86, 3.21, 22.8], ["Zr", 0.0, 2, 15, 3.13, 3.44, 26.2], ["Zr", 0.0, 2, 12, 3.05, 3.17, 22.3], ["Zr", 1.47, 4, 11, 2.95, 3.21, 23.5], ["Zr", 1.67, 4, 13, 2.99, 3.31, 24.0], ["Zr", 2.54, 4, 12, 2.86, 3.24, 22.7], ["Zr", 2.96, 4, 12, 3.01, 3.26, 23.6], ["Zr", 3.59, 4, 12, 2.99, 3.25, 23.5], ["Zr", 4.17, 4, 12, 3.05, 3.25, 23.7], ["Zr", 4.87, 4, 12, 3.05, 3.21, 23.2], ["Zr", "bulk", null, 12, 3.19, 3.22, 23.5]]}, "r²SCAN_other_forms": [{"repeat_in_coincidence_cells": 1, "boundary_energy_J_m2": 0.665, "excess_volume_A3_per_A2": 0.02}, {"repeat_in_coincidence_cells": 1, "boundary_energy_J_m2": 0.72, "excess_volume_A3_per_A2": -0.02}], "r²SCAN_structure": {"about": "The relaxed bicrystal, in Cartesian Å. One boundary lies at z = 12.56, and the other at about 0.", "cell": [[5.621, 0.0, 0.0], [0.0, 13.966, 0.0], [0.0, 0.0, 25.115]], "atoms": ["Zr 0.27 13.93 0.00", "Zr 2.54 6.94 0.00", "Zr 3.22 1.63 0.00", "Zr 5.22 8.62 0.00", "Zr 0.47 3.13 0.00", "Zr 2.34 10.12 0.00", "Zr 3.18 4.30 1.47", "Zr 5.25 11.28 1.47", "Zr 2.62 12.96 1.67", "Zr 0.19 5.98 1.67", "Zr 3.49 7.85 2.54", "Zr 4.94 0.87 2.54", "Zr 0.68 8.85 2.96", "Zr 2.13 1.87 2.96", "Zr 5.34 3.73 3.59", "Zr 3.09 10.71 3.59", "Zr 0.55 12.36 4.17", "Zr 2.26 5.38 4.17", "Zr 3.27 13.54 4.87", "Zr 5.17 6.56 4.87", "Zr 2.47 8.25 5.43", "Zr 0.34 1.27 5.43", "Zr 5.14 9.82 5.83", "Zr 3.29 2.84 5.83", "Zr 0.48 4.14 6.73", "Zr 2.33 11.13 6.73", "Zr 5.28 12.70 7.12", "Zr 3.15 5.71 7.12", "Zr 0.46 7.40 7.68", "Zr 2.36 0.42 7.68", "Zr 5.07 1.61 8.38", "Zr 3.36 8.59 8.38", "Zr 2.53 3.26 8.97", "Zr 0.28 10.24 8.97", "Zr 3.49 12.09 9.59", "Zr 4.94 5.11 9.59", "Zr 0.68 13.10 10.02", "Zr 2.13 6.11 10.02", "Zr 5.43 7.99 10.89", "Zr 3.00 1.01 10.89", "Zr 2.44 9.67 11.08", "Zr 0.37 2.68 11.08", "Zr 5.35 0.04 12.56", "Zr 3.08 7.02 12.56", "Zr 2.41 12.33 12.56", "Zr 0.41 5.35 12.56", "Zr 5.15 10.83 12.56", "Zr 3.28 3.85 12.56", "Zr 2.44 9.67 14.03", "Zr 0.37 2.68 14.03", "Zr 3.00 1.01 14.23", "Zr 5.43 7.99 14.23", "Zr 2.13 6.11 15.10", "Zr 0.68 13.10 15.10", "Zr 4.94 5.11 15.52", "Zr 3.49 12.09 15.52", "Zr 0.28 10.24 16.14", "Zr 2.53 3.26 16.14", "Zr 5.07 1.61 16.73", "Zr 3.36 8.59 16.73", "Zr 2.36 0.42 17.43", "Zr 0.46 7.40 17.43", "Zr 3.15 5.71 17.99", "Zr 5.28 12.70 17.99", "Zr 0.48 4.14 18.39", "Zr 2.33 11.13 18.39", "Zr 5.14 9.82 19.29", "Zr 3.29 2.84 19.29", "Zr 0.34 1.27 19.68", "Zr 2.47 8.25 19.68", "Zr 5.17 6.56 20.24", "Zr 3.27 13.54 20.24", "Zr 0.55 12.36 20.94", "Zr 2.26 5.38 20.94", "Zr 3.09 10.71 21.53", "Zr 5.34 3.73 21.53", "Zr 2.13 1.87 22.15", "Zr 0.68 8.85 22.15", "Zr 4.94 0.87 22.57", "Zr 3.49 7.85 22.57", "Zr 0.19 5.98 23.45", "Zr 2.62 12.96 23.45", "Zr 3.18 4.30 23.64", "Zr 5.25 11.28 23.64"]}, "notes_on_the_results": {"doubts": ["With all its atoms free, the cleaved cell's thin grains or its second boundary changed, and r²SCAN's work of separation was 2.83 J/m². So the half of it around that boundary was held, which can leave the work a few per cent high.", "On the final mesh the cleaved cell has a force of 0.4 eV/Å left, counting its held atoms.", "The grains are distorted even in their middles (an atom's neighbours lie up to 0.30 Å from their places), so the two boundaries interact. ", "Its other forms may differ from it only in their grains' thickness.", "71% of the cell's atoms fit neither grain, so this is a wide layer, perhaps of another phase, whose energy needn't be a sharp boundary's and may depend on the cell.", "In r²SCAN the cleaved cell is spin-polarised."]}, "run_times": ["search for the boundary's low forms, on the learned potential NEP89 (in LAMMPS) and the learned potential PET-MAD, 2 runs: 856 to 951 s each on 16 vCPUs (AMD EPYC).", "r²SCAN relaxation of the bulk, in our DFT code (2 atoms): 30 s on 16 vCPUs (AMD EPYC).", "r²SCAN relaxation of one form of the boundary, with single points of it and of the perfect crystal, in our DFT code, 4 runs (80 to 88 atoms): 333 to 787 s each on 16 vCPUs (Intel Xeon).", "r²SCAN single points of the bicrystal and the perfect crystal, in our DFT code, 3 runs (80 to 88 atoms): 46 to 57 s each on one H100.", "search for the weakest cut, on the learned potential PET-MAD, 2 runs (84 atoms): 75 to 94 s each on 16 vCPUs (Intel Xeon).", "r²SCAN relaxation and single point of the cleaved cell, in our DFT code, 2 runs (48 to 84 atoms): 135 to 323 s each on one H100.", "r²SCAN relaxation and single point of the cleaved cell, in our DFT code, 2 runs (84 atoms): 10,083 to 13,117 s each on 16 vCPUs (AMD EPYC, Intel Xeon).", "PBEsol relaxation of the bulk, in our DFT code (2 atoms): 18 s on 16 vCPUs (AMD EPYC).", "PBEsol single points of the bicrystal and the perfect crystal, in our DFT code (84 atoms): 23 s on one H100.", "PBEsol single point of the cleaved cell, in our DFT code (84 atoms): 22 s on one H100.", "RPBE relaxation of the bulk, in our DFT code (2 atoms): 19 s on 16 vCPUs (AMD EPYC).", "RPBE single points of the bicrystal and the perfect crystal, in our DFT code (84 atoms): 23 s on one H100.", "RPBE single point of the cleaved cell, in our DFT code (84 atoms): 32 s on one H100.", "search for the perfect crystal's weakest flat cut, on the learned potential PET-MAD (48 atoms): 25 s on 8 vCPUs (Intel Xeon)."]}